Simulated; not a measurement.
{"material": "amorphous TiZnO₃ on GaN", "family": "amorphous insulators on GaN and silicon carbide", "design": {"channel": "GaN", "host": "Ti", "guest": "Zn", "share": 0.5, "nitrogen": 0}, "what": "one cell of amorphous TiZnO₃", "formula": "Ti23Zn23O69", "method": "Quenched from the melt with the learned potential PET-MAD, which also gave the vibrations, and relaxed with its cell in r²SCAN (our DFT code). The gap with vibrations is from one snapshot, so its difference from the gap at rest is noisy. A gap is at Γ. It passes over one filled level for every 20 anions, and up to as many empty ones that are spread over fewer than ten atoms. The optical permittivity is from r²SCAN in VASP.", "check_against_measurements": {"summary": "Barriers for holes were compared with 18 photoemission values from three groups, mostly of simple oxides on GaN. A change of insulator within one group's values was 0.63 eV off, against 1.03 eV for predicting no change, but among the metal oxides alone it was hardly better than predicting no change. Barriers for electrons failed the same check (1.6 eV off, no better than no change), and oxynitrides, the interface's own dipole and the other properties are unchecked.", "properties": {"barrier for holes": {"bar": "missed, with an error in a change of 0.63 eV, where 0.5 was allowed and predicting no change gives 1.03", "least_change_taken_as_resolved": "0.65 eV"}}, "failed": {"barrier for electrons": "an error in a change of 1.63 eV, against a bar of 0.50 and 1.60 for predicting no change"}}, "known_limit": "Against 12 measured cases on GaN and SiC, ten of this method's conduction edges were within about 0.8 eV, as often high as low. MgO's was about 3 eV too low, and that of an oxide of Al and Ti 1.5 eV too high. So a change in the barrier for electrons between insulators was no better than predicting none.", "caveats": ["By our own rule, a cell is partly crystallised if its cations' strongest Bragg peak is over half a perfect crystal's. Glassy ones have 0.15 to 0.4 of it, and some lie between.", "The hybrid's gaps of these glasses can miss those of real films by about 2 eV either way. Silica's is 9.9 eV against a measured 8.9 (Afanas'ev and Stesmans, 2000), and MgO's barriers on GaN are 2.3 eV for holes and 0.1 for electrons, against a measured 1.2 and 2.8 (Supardan and colleagues, 2019)."], "quench_ps": 15.0, "partly_crystallised": false, "density_g_cm3": 4.374, "optical_permittivity_zz": 4.454, "gap_ev": {"r2scan": 3.228, "hse06": 4.526, "dielectric_dependent_pbe0": 5.037, "dielectric_dependent_pbe0_with_vibrations": 4.715}, "cations": {"Ti": {"anions_around": 5.174, "median_bond_angstrom": 1.901}, "Zn": {"anions_around": 4.435, "median_bond_angstrom": 2.0}}, "largest_force_left_ev_angstrom": 0.052, "structure_from_learned_potential": {"lattice_angstrom": [[11.203, 0.0, 0.0], [0.0, 11.203, 0.0], [0.0, 0.0, 11.203]], "sites_fractional": [["O", 0.2321, 0.9404, 0.8577], ["Zn", 0.8512, 0.8451, 0.8399], ["Zn", 0.0966, 0.9889, 0.7418], ["O", 0.8444, 0.0031, 0.8965], ["O", 0.7342, 0.5812, 0.1394], ["O", 0.9074, 0.8825, 0.1457], ["O", 0.0154, 0.5403, 0.4008], ["Ti", 0.8257, 0.7424, 0.1295], ["O", 0.3353, 0.0074, 0.1668], ["O", 0.3714, 0.4811, 0.0792], ["O", 0.6784, 0.8458, 0.1174], ["O", 0.1795, 0.2636, 0.1343], ["O", 0.5422, 0.6614, 0.9803], ["O", 0.1873, 0.6392, 0.7841], ["O", 0.4904, 0.9092, 0.9298], ["Zn", 0.393, 0.9275, 0.7838], ["Zn", 0.3247, 0.6328, 0.2008], ["O", 0.9083, 0.5929, 0.7296], ["O", 0.4659, 0.0993, 0.7848], ["Zn", 0.0527, 0.5286, 0.2219], ["Ti", 0.514, 0.8232, 0.5625], ["Ti", 0.0686, 0.8181, 0.1758], ["Zn", 0.1919, 0.5529, 0.4378], ["Zn", 0.3072, 0.6669, 0.6554], ["Ti", 0.6934, 0.3657, 0.8339], ["O", 0.7998, 0.4916, 0.5387], ["Ti", 0.0631, 0.3265, 0.0341], ["Ti", 0.8602, 0.5779, 0.4076], ["Ti", 0.1981, 0.4742, 0.8047], ["O", 0.4157, 0.7794, 0.1579], ["O", 0.1591, 0.6945, 0.5426], ["O", 0.8869, 0.9765, 0.5329], ["O", 0.7669, 0.2062, 0.4769], ["O", 0.8721, 0.716, 0.5308], ["O", 0.4457, 0.2313, 0.0331], ["Ti", 0.7851, 0.4335, 0.1332], ["O", 0.4491, 0.756, 0.7102], ["O", 0.7502, 0.1029, 0.6997], ["O", 0.2134, 0.1219, 0.6695], ["Zn", 0.8351, 0.5773, 0.8856], ["O", 0.2188, 0.5089, 0.2708], ["Ti", 0.4504, 0.4238, 0.6231], ["O", 0.0053, 0.8522, 0.3607], ["O", 0.4258, 0.2752, 0.2729], ["Ti", 0.535, 0.8087, 0.0414], ["O", 0.8404, 0.7233, 0.9682], ["O", 0.6352, 0.3605, 0.144], ["O", 0.5472, 0.4422, 0.4827], ["Zn", 0.2121, 0.1201, 0.2449], ["Ti", 0.6259, 0.0502, 0.4188], ["Ti", 0.8691, 0.1214, 0.5968], ["Ti", 0.148, 0.8214, 0.4338], ["O", 0.9744, 0.2735, 0.53], ["O", 0.7337, 0.7801, 0.7326], ["O", 0.1081, 0.4139, 0.6857], ["Zn", 0.1418, 0.7784, 0.8773], ["O", 0.962, 0.4093, 0.1328], ["Ti", 0.8518, 0.8546, 0.4234], ["Zn", 0.5234, 0.6193, 0.8143], ["O", 0.2904, 0.3307, 0.8531], ["O", 0.2526, 0.1499, 0.4142], ["Zn", 0.5535, 0.5361, 0.1099], ["Zn", 0.3402, 0.2052, 0.748], ["O", 0.7614, 0.9608, 0.3325], ["O", 0.7909, 0.4309, 0.9621], ["Zn", 0.6876, 0.3552, 0.5413], ["Ti", 0.2637, 0.031, 0.5328], ["O", 0.3502, 0.3079, 0.5935], ["O", 0.535, 0.1517, 0.5075], ["O", 0.11, 0.9999, 0.1608], ["O", 0.1335, 0.9344, 0.5612], ["O", 0.8046, 0.7117, 0.321], ["Zn", 0.1, 0.2452, 0.6456], ["O", 0.983, 0.6734, 0.1646], ["Ti", 0.5483, 0.2234, 0.1764], ["O", 0.8261, 0.3263, 0.7452], ["Zn", 0.4018, 0.2379, 0.4379], ["O", 0.3842, 0.5156, 0.7473], ["O", 0.5462, 0.4238, 0.9123], ["Zn", 0.5868, 0.1466, 0.6743], ["O", 0.4384, 0.764, 0.4291], ["O", 0.6761, 0.5447, 0.7628], ["O", 0.5782, 0.0667, 0.0988], ["Zn", 0.9664, 0.0816, 0.1517], ["O", 0.6097, 0.67, 0.5408], ["Zn", 0.2993, 0.3711, 0.2039], ["O", 0.4873, 0.5752, 0.2721], ["O", 0.27, 0.9275, 0.3925], ["Ti", 0.4088, 0.3703, 0.9643], ["O", 0.1586, 0.7944, 0.0443], ["Zn", 0.2386, 0.9616, 0.0295], ["O", 0.6895, 0.2119, 0.8964], ["O", 0.9794, 0.1263, 0.7267], ["O", 0.0143, 0.8362, 0.7728], ["O", 0.3548, 0.5512, 0.5142], ["O", 0.5119, 0.9761, 0.3295], ["Ti", 0.7162, 0.0147, 0.1724], ["Ti", 0.8495, 0.1491, 0.8571], ["Zn", 0.5455, 0.0989, 0.9359], ["Ti", 0.8896, 0.2858, 0.3874], ["O", 0.1963, 0.7541, 0.281], ["Ti", 0.384, 0.8981, 0.2736], ["O", 0.1115, 0.4538, 0.9395], ["O", 0.5823, 0.3311, 0.6886], ["Zn", 0.9296, 0.433, 0.6589], ["O", 0.8123, 0.1127, 0.1024], ["O", 0.6553, 0.1526, 0.2808], ["O", 0.6374, 0.9226, 0.5311], ["Zn", 0.0178, 0.7079, 0.657], ["Ti", 0.7477, 0.6504, 0.6516], ["O", 0.8205, 0.4261, 0.314], ["O", 0.393, 0.9494, 0.5969], ["Ti", 0.4957, 0.5973, 0.4284], ["O", 0.9798, 0.2158, 0.9569], ["O", 0.961, 0.1928, 0.2915]]}, "structure_after_r2scan": {"lattice_angstrom": [[11.435, 0.32, -0.207], [0.32, 11.084, 0.206], [-0.207, 0.206, 11.124]], "sites_fractional": [["O", 0.2375, 0.9248, 0.8638], ["Zn", 0.8624, 0.8376, 0.836], ["Zn", 0.1023, 0.9765, 0.7469], ["O", 0.8568, 0.9909, 0.9027], ["O", 0.7396, 0.5842, 0.1441], ["O", 0.9118, 0.8765, 0.1468], ["O", 0.0247, 0.5356, 0.4036], ["Ti", 0.8303, 0.7411, 0.1287], ["O", 0.3234, 0.0224, 0.1683], ["O", 0.3614, 0.5, 0.0543], ["O", 0.6794, 0.8491, 0.123], ["O", 0.1724, 0.2662, 0.1301], ["O", 0.5416, 0.6729, 0.9851], ["O", 0.1976, 0.6192, 0.7939], ["O", 0.4956, 0.9221, 0.9281], ["Zn", 0.3927, 0.9375, 0.7832], ["Zn", 0.3102, 0.6487, 0.1758], ["O", 0.9188, 0.5916, 0.7414], ["O", 0.4629, 0.1142, 0.7789], ["Zn", 0.0578, 0.5155, 0.2275], ["Ti", 0.5157, 0.8285, 0.566], ["Ti", 0.0731, 0.8071, 0.1823], ["Zn", 0.2039, 0.5723, 0.4212], ["Zn", 0.3155, 0.6571, 0.6685], ["Ti", 0.6963, 0.3659, 0.8392], ["O", 0.8059, 0.4849, 0.5457], ["Ti", 0.0392, 0.3161, 0.0437], ["Ti", 0.8714, 0.5648, 0.4122], ["Ti", 0.1578, 0.4613, 0.8075], ["O", 0.4159, 0.8014, 0.1594], ["O", 0.1643, 0.6949, 0.5528], ["O", 0.8852, 0.9508, 0.5444], ["O", 0.7612, 0.1889, 0.478], ["O", 0.8798, 0.704, 0.5326], ["O", 0.4493, 0.2663, 0.0145], ["Ti", 0.7829, 0.4321, 0.1411], ["O", 0.4508, 0.758, 0.7104], ["O", 0.7521, 0.0984, 0.7031], ["O", 0.2154, 0.1278, 0.6693], ["Zn", 0.8454, 0.5679, 0.8945], ["O", 0.224, 0.509, 0.2588], ["Ti", 0.4623, 0.431, 0.6124], ["O", 0.0088, 0.8527, 0.3615], ["O", 0.4214, 0.2858, 0.2634], ["Ti", 0.535, 0.8188, 0.0476], ["O", 0.8385, 0.7183, 0.9693], ["O", 0.632, 0.373, 0.1518], ["O", 0.5594, 0.4544, 0.4768], ["Zn", 0.1917, 0.1175, 0.2407], ["Ti", 0.6225, 0.0632, 0.4254], ["Ti", 0.8689, 0.0987, 0.5997], ["Ti", 0.1507, 0.8282, 0.4436], ["O", 0.9705, 0.2257, 0.5134], ["O", 0.7432, 0.7854, 0.7262], ["O", 0.0886, 0.4018, 0.6747], ["Zn", 0.1565, 0.7614, 0.8905], ["O", 0.9571, 0.4079, 0.1478], ["Ti", 0.8588, 0.8447, 0.4177], ["Zn", 0.5441, 0.6264, 0.8169], ["O", 0.2816, 0.3511, 0.8404], ["O", 0.2476, 0.1592, 0.4074], ["Zn", 0.5531, 0.5414, 0.1123], ["Zn", 0.3349, 0.2243, 0.7336], ["O", 0.7527, 0.9553, 0.3425], ["O", 0.7978, 0.4217, 0.9729], ["Zn", 0.6955, 0.3528, 0.5363], ["Ti", 0.2578, 0.0399, 0.531], ["O", 0.3564, 0.3242, 0.5836], ["O", 0.5331, 0.1702, 0.5047], ["O", 0.1052, 0.9827, 0.1502], ["O", 0.1347, 0.9417, 0.5664], ["O", 0.8172, 0.7053, 0.3209], ["Zn", 0.0816, 0.2338, 0.6446], ["O", 0.9896, 0.6681, 0.1643], ["Ti", 0.5403, 0.2382, 0.1701], ["O", 0.8323, 0.3171, 0.7618], ["Zn", 0.389, 0.2465, 0.4285], ["O", 0.4217, 0.5135, 0.7474], ["O", 0.5649, 0.4437, 0.9204], ["Zn", 0.5885, 0.1483, 0.6761], ["O", 0.4455, 0.7813, 0.4231], ["O", 0.6948, 0.549, 0.7676], ["O", 0.5577, 0.0772, 0.1026], ["Zn", 0.9518, 0.0602, 0.1217], ["O", 0.6151, 0.6787, 0.541], ["Zn", 0.2946, 0.3767, 0.1732], ["O", 0.4785, 0.5872, 0.2635], ["O", 0.2626, 0.9327, 0.3908], ["Ti", 0.4145, 0.409, 0.9334], ["O", 0.1816, 0.7652, 0.0627], ["Zn", 0.2393, 0.9497, 0.036], ["O", 0.6877, 0.2089, 0.8967], ["O", 0.979, 0.1124, 0.7324], ["O", 0.0259, 0.823, 0.782], ["O", 0.3665, 0.5679, 0.5083], ["O", 0.5091, 0.995, 0.3304], ["Ti", 0.697, 0.0168, 0.1796], ["Ti", 0.8466, 0.14, 0.8593], ["Zn", 0.5386, 0.1127, 0.9343], ["Ti", 0.8816, 0.2518, 0.3749], ["O", 0.195, 0.7425, 0.3002], ["Ti", 0.3875, 0.9135, 0.2804], ["O", 0.0672, 0.4381, 0.9336], ["O", 0.595, 0.3361, 0.6878], ["Zn", 0.9189, 0.4308, 0.677], ["O", 0.7896, 0.0987, 0.099], ["O", 0.6517, 0.1615, 0.2794], ["O", 0.6227, 0.9391, 0.5463], ["Zn", 0.0223, 0.7025, 0.6599], ["Ti", 0.7549, 0.6536, 0.6501], ["O", 0.8254, 0.4119, 0.3249], ["O", 0.3896, 0.9596, 0.5975], ["Ti", 0.498, 0.6104, 0.4199], ["O", 0.968, 0.1923, 0.9774], ["O", 0.9535, 0.1709, 0.2685]]}, "run_times": ["r²SCAN and HSE06 on the channel's crystal in our DFT code (4 atoms): 11 s on 16 vCPUs (Intel Xeon).", "melt, quench and vibrations of the glass with PET-MAD, 6 runs (115 atoms): 2,276 to 3,147 s each on 4 vCPUs (AMD EPYC).", "r²SCAN relaxation of the glass in our DFT code, 6 runs (115 atoms): 285 to 706 s each on 16 vCPUs (AMD EPYC, Intel Xeon).", "levels of the glass in our DFT code, once with HSE06 and twice with dielectric-dependent PBE0, 6 runs (115 atoms): 351 to 687 s each on 16 vCPUs (AMD EPYC, Intel Xeon).", "melt and quench of the insulator on the channel with PET-MAD, 10 runs (297 atoms): 748 to 1,887 s each on 16 vCPUs (AMD EPYC, Intel Xeon).", "r²SCAN relaxation of the stack in our DFT code, 10 runs (387 atoms): 408 to 1,286 s each on 16 vCPUs (Intel Xeon)."]}